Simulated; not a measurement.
{"formula": "Sr2FeReO6", "space_group": "I4/m", "property": "surface energy and work function", "of": {"face": "(1 0 1)", "terminations": ["Fe, with O at 1.02 Å beneath it as cut", "O, with SrO at 0.12 Å, O at 0.27 Å and Re at 1.25 Å beneath it as cut"]}, "method": {"name": "r²SCAN on a slab", "program": "dft", "known_error": "In our r²SCAN tests on four faces of Fe and Ni, work functions were 0.25 to 1.0 eV too low, and Fe's mean surface energy matched measurement; other magnets' are untested."}, "notes": ["The slab was started in the crystal's magnetic order, and no other was tried at the face.", "The surface stress is rough: in our test on one face of a metal, it went from 0.8 to 1.9 N/m with the mesh and the thickness.", "The moments are sizes, for each element's outermost atoms, however deep those lie. Each is within a sphere whose radius is about 0.4 of its atom's shortest bond, so a change in that bond at the face changes the value by that alone.", "The cut breaks 22.3 Sr–O (2.63 to 2.96 Å) and 11.2 Fe–O (2.02 Å) bonds per nm², for the two new faces together.", "The slab's two sides differ, so its energy and stress are their means, and any pair of numbers is in the order of the terminations.", "The slab's atoms weren't shaken in DFT, so any distortion that orders the orbitals at the face may have been missed. In our tests with a U on six faces whose ions have a choice of orbitals, shaking lowered two surface energies, by 12 and 23%.", "The slab is bare and stoichiometric. A learned potential (PET-OMat) chose its cut and starting positions, from which r²SCAN relaxed it, with its middle held. A reconstruction may have been missed, and no other thickness was tried.", "The values leave out spin–orbit coupling.", "The remaining notes are on the crystal's structure and ground state.", "Without a U, r²SCAN can turn an insulating oxide or halide with moments into a metal.", "The magnetic orders were compared without spin–orbit coupling, which is strong on Re, and can change which is lowest.", "r²SCAN can give a metal moments that are too large, or that the real one lacks, and can choose the wrong order."], "caution": "Some of these results are doubtful; see the notes after them.", "structure": {"cell": {"a": 5.554, "c": 7.915}, "sites": [["Sr", "4d", 0, 0.5, 0.25], ["Fe", "2a", 0, 0, 0], ["Re", "2b", 0, 0, 0.5], ["O", "4e", 0, 0, 0.2554], ["O", "8h", 0.2255, 0.285, 0]], "relaxed_in": "r²SCAN", "starting_structure": "a calculated one from the Materials Project", "slab": {"atoms": 30, "thickness_A": 13.6, "surface_cell": {"a": 5.55, "b": 5.58, "gamma": 119.9}}}, "values": {"mean_surface_energy_J_per_m2": 1.11, "work_function_eV": [3.63, 2.94], "mean_tensile_surface_stress_averaged_over_directions_N_per_m": -1.5, "outer_atoms_move_out_from_slab_middle_A": [{"Fe": -0.49}, {"O": -0.16}], "moment_within_spheres_of_topmost_atoms_μB": [{"Fe": 2.94, "Re": 0.88}, {"Fe": 3.7, "Re": 0.1}], "their_moment_within_spheres_in_the_crystal_μB": [{"Fe": 3.73, "Re": 0.68}, {"Fe": 3.73, "Re": 0.68}]}, "ground_state": {"method": "r²SCAN", "program": "dft", "energy_above_hull_meV_per_atom": 0, "magnetic_order": "ferrimagnetic"}, "notes_on_the_results": {"notes": ["In r²SCAN+U (U = 2.5 eV on Fe) the crystal is a metal. Here it's relaxed and cut without the U, which our slabs keep only for closed shells, or for magnets with a clear gap. The slab's d or f electrons may still have settled in other orbitals than the crystal's, which isn't checked directly.", "Another cut of this face gives 1.09 J/m²."]}, "run_times": {"this_property": ["The learned potential PET-OMat, first guess at the structure, which DFT may not use (10 atoms): 12 s on 4 vCPUs (AMD EPYC).", "The learned potential PET-OMat, screening and relaxations of candidate slabs, 3 runs (at most 96 atoms): from 67 s (1 face) to 4.8 min (12 faces) on 16 vCPUs, summing to 7.5 min.", "r²SCAN relaxation in a fixed cell, 5 runs (spin-polarised, cell with vacuum): from 95 s (30 atoms, 49 k-points, 8 steps) to 3.4 min (60 atoms, 28 k-points, 7 steps) on 16 vCPUs (AMD EPYC), summing to 12 min.", "r²SCAN single point, 10 runs (spin-polarised): from 54 s (30 atoms, 100 k-points, cell with vacuum) to 3.5 min (60 atoms, 49 k-points, cell with vacuum) on 16 vCPUs (AMD EPYC), summing to 19 min.", "Together these used 10 vCPU-hours.", "These runs were for 5 cuts of its faces together."]}}